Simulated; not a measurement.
{"material": "amorphous Hf₉₁Sc₉ oxynitride with 29% N", "family": "amorphous high-κ oxides", "design": {"base": "Hf", "second": "Sc", "second_percent": 9, "third": null, "third_percent": 0, "fourth": null, "fourth_percent": 0, "nitrogen": 29}, "nominal_atomic_percent": {"Hf": 33.61, "N": 18.29, "O": 44.78, "Sc": 3.32}, "method": "One cell of this glass, which learned potentials quenched from the melt and DFT then relaxed. One cell's values scatter about the glass's. Springs kept the hot anions from pairing. So fast a quench leaves more disorder than a real glass has, and the composition may really crystallise or unmix. VASP then calculated the cells in r²SCAN+rVV10 at one k-point, without spin. A learned potential proposes how the ions follow a strain or a field, and directions in which it slides are pinned. That can leave one cell's modulus a fifth too high. The moduli are Voigt's averages, an upper bound. Neighbours are counted within 1.32 times the cation's usual distance to its three nearest anions, and their means are over the cations. The mean bond length averages each kind of bond's median. The formation energy is from the elements' crystals and molecules, with no correction. The electrons' responses are plain r²SCAN's. The spectrum is of independent electrons on a finer mesh, with the empty bands raised by HSE06's shift. Tauc's line is fitted where α is 30,000 to 200,000 per cm, and no gap is given where it ends well below the cells' lowest transitions. The index is at 633 nm, from ε∞ in a finite field, with that spectrum's dispersion.", "check_against_measurements": {"summary": "Against measurements on dense films and bulk glasses of oxides and oxynitrides, this method's mean error, and its root-mean-square error in a change, were: density 1% low and 5% (45 cases); Young's modulus 18% low and 21% (29 cases); index 1% high and 3% (34 cases); dielectric constant κ 3% low and 37% (76 cases); Tauc gap 13% low and 23% (31 cases, and 1 with no value). Over amorphous materials of all sorts, they were 1% high and 2% for 50 bond lengths, and 1% high and 13% for 53 coordination numbers. No formation energy or thermal conductivity was compared.", "properties": {"density": {"bar": "met", "least_change_taken_as_resolved": "12%"}, "Young's modulus": {"bar": "missed, with an error in a change of 21% (23% among films), against a bar of 11% and 64% for predicting no change", "least_change_taken_as_resolved": "26%"}, "refractive index": {"bar": "missed, with an error in a change of 4.1% among films, against a bar of 3.5% and 19% for predicting no change", "least_change_taken_as_resolved": "7%"}, "dielectric constant κ": {"bar": "missed, with an error in a change of 37% (45% among films), against a bar of 15% and 90% for predicting no change", "least_change_taken_as_resolved": "57%"}, "Tauc gap": {"bar": "missed, with an error in a change of 23%, against a bar of 9% and 39% for predicting no change", "least_change_taken_as_resolved": "26%"}, "mean bond length": {"bar": "missed, with an error in a change of 2.7% among films, against a bar of 2% and 22% for predicting no change", "least_change_taken_as_resolved": "4%"}, "mean coordination number": {"bar": "missed, with an error in a change of 13% (15% among films), against a bar of 10% and 69% for predicting no change", "least_change_taken_as_resolved": "17%"}}}, "atoms_in_the_cell": {"Hf": 35, "N": 19, "O": 46, "Sc": 3}, "density_g_per_cm3": 9.628, "youngs_modulus_gpa": 185.189, "mean_coordination": 6.184, "mean_bond_length_angstrom": 2.136, "formation_energy_ev_per_atom": -3.142, "bulk_modulus_gpa": 149.507, "shear_modulus_gpa": 71.581, "failures": [], "structure_from_the_learned_potential": {"cubic_cell_side_angstrom": 10.919, "positions_angstrom": {"Hf": [[8.134, 0.19, 8.434], [9.528, 3.564, 8.322], [3.173, 9.95, 7.309], [2.165, 7.585, 9.86], [1.731, 7.566, 4.219], [9.88, 1.246, 5.783], [10.814, 9.327, 7.224], [0.155, 7.724, 1.524], [5.98, 1.418, 5.063], [0.309, 3.548, 3.886], [10.156, 6.321, 9.62], [4.681, 1.682, 7.982], [2.206, 5.138, 1.414], [10.624, 10.653, 2.893], [2.373, 2.045, 10.831], [3.808, 6.656, 6.908], [4.732, 7.331, 1.638], [4.759, 9.27, 4.43], [4.449, 5.023, 9.843], [10.074, 2.738, 0.436], [7.194, 7.708, 7.742], [1.122, 1.3, 8.044], [8.096, 9.583, 5.24], [6.978, 2.84, 10.037], [2.693, 1.24, 4.893], [3.674, 4.363, 4.314], [2.699, 9.952, 1.826], [5.495, 10.596, 10.431], [0.19, 10.285, 10.602], [1.13, 4.626, 6.722], [7.67, 5.643, 1.064], [8.268, 8.588, 0.013], [7.524, 0.409, 2.174], [6.891, 6.509, 4.512], [9.703, 6.54, 5.985]], "N": [[7.371, 5.229, 3.022], [1.201, 6.371, 2.704], [6.317, 1.088, 9.044], [4.377, 2.449, 3.977], [0.035, 2.759, 7.021], [8.813, 1.944, 9.572], [9.323, 6.836, 0.732], [7.673, 6.049, 6.441], [4.422, 0.386, 6.143], [3.536, 6.433, 0.123], [1.705, 0.155, 6.403], [7.853, 0.612, 6.228], [0.948, 9.106, 3.113], [8.847, 8.672, 7.044], [10.888, 5.127, 5.099], [10.384, 5.45, 7.723], [2.794, 2.159, 8.843], [9.885, 9.493, 1.181], [1.585, 8.874, 0.355]], "O": [[3.424, 8.269, 3.047], [3.405, 10.72, 3.625], [5.21, 3.491, 8.795], [2.555, 5.868, 5.485], [6.571, 7.329, 0.793], [2.318, 3.225, 5.576], [0.451, 1.398, 10.098], [8.598, 7.626, 4.474], [0.621, 1.409, 4.111], [7.646, 4.058, 8.448], [3.76, 3.556, 0.456], [0.926, 6.256, 10.873], [6.202, 1.471, 0.702], [10.187, 3.82, 2.263], [2.747, 5.457, 8.147], [10.109, 0.352, 7.672], [4.04, 5.509, 2.637], [10.047, 4.329, 10.082], [5.107, 5.526, 5.513], [3.699, 0.836, 0.94], [2.144, 3.78, 3.011], [3.385, 8.441, 5.753], [3.333, 8.117, 8.275], [1.157, 3.479, 0.558], [5.753, 2.788, 6.468], [8.682, 10.327, 3.424], [6.804, 2.046, 3.178], [6.162, 4.801, 10.796], [5.396, 6.218, 8.21], [9.277, 1.332, 1.784], [8.123, 3.559, 0.807], [0.484, 7.859, 5.909], [5.797, 7.83, 3.431], [7.004, 9.97, 0.833], [6.776, 9.362, 9.203], [9.3, 2.763, 4.582], [1.344, 10.134, 8.714], [1.122, 0.418, 1.385], [0.348, 7.833, 8.818], [4.104, 10.688, 8.927], [10.18, 10.214, 5.279], [9.346, 9.835, 9.604], [4.382, 9.208, 0.786], [8.276, 7.099, 9.336], [6.278, 10.535, 3.94], [6.225, 8.551, 5.956]], "Sc": [[6.29, 4.621, 7.134], [8.294, 3.413, 2.979], [4.808, 2.344, 1.921]]}}, "structure_relaxed_by_dft": {"cubic_cell_side_angstrom": 10.839, "positions_angstrom": {"Hf": [[8.048, 0.214, 8.329], [9.417, 3.65, 8.158], [3.352, 9.846, 7.12], [2.217, 7.702, 9.991], [1.798, 7.5, 4.236], [9.76, 1.227, 5.701], [0.005, 9.279, 7.261], [10.777, 7.681, 1.664], [6.112, 1.353, 4.958], [0.203, 3.553, 3.899], [10.136, 6.362, 9.555], [4.607, 1.773, 7.799], [2.072, 5.115, 1.538], [10.642, 10.647, 3.029], [2.3, 1.924, 0.127], [3.805, 6.603, 6.914], [4.606, 7.134, 1.496], [4.842, 9.173, 4.259], [3.963, 4.469, 9.833], [9.995, 2.833, 0.376], [7.145, 7.673, 7.649], [1.145, 1.314, 8.093], [8.178, 9.509, 5.137], [6.885, 2.831, 9.878], [2.792, 1.238, 4.849], [3.75, 4.296, 4.326], [2.618, 9.776, 1.776], [5.357, 10.544, 10.301], [10.723, 10.408, 10.719], [1.242, 4.551, 6.731], [7.467, 5.492, 0.925], [7.996, 8.45, 0.04], [7.672, 0.218, 2.008], [6.893, 6.502, 4.418], [9.747, 6.539, 5.946]], "N": [[7.198, 5.174, 2.906], [1.059, 6.348, 2.772], [6.175, 1.106, 8.893], [4.414, 2.367, 3.877], [0.081, 2.732, 6.95], [8.729, 1.999, 9.334], [9.105, 6.773, 0.722], [7.748, 5.998, 6.308], [4.541, 0.324, 5.97], [3.374, 6.149, 0.082], [1.83, 0.135, 6.496], [7.783, 0.569, 6.229], [0.982, 9.059, 3.179], [8.877, 8.642, 6.986], [0.088, 5.125, 5.106], [10.431, 5.464, 7.666], [2.812, 2.38, 9.008], [9.433, 9.463, 1.539], [1.198, 8.896, 0.461]], "O": [[3.436, 8.191, 2.91], [3.452, 10.62, 3.526], [5.191, 3.58, 8.53], [2.608, 5.76, 5.462], [6.365, 7.146, 0.545], [2.685, 3.09, 5.834], [0.419, 1.507, 10.1], [8.654, 7.636, 4.315], [0.661, 1.467, 4.198], [7.581, 4.25, 8.495], [3.658, 3.338, 0.733], [0.846, 6.327, 0.085], [6.327, 1.313, 0.597], [10.015, 3.791, 2.26], [2.816, 5.286, 8.106], [10.051, 0.373, 7.595], [3.923, 5.493, 2.649], [10.002, 4.359, 9.923], [5.159, 5.513, 5.384], [3.798, 0.614, 0.839], [2.079, 3.771, 3.205], [3.529, 8.311, 5.62], [3.207, 8.075, 8.199], [1.134, 3.484, 0.666], [5.856, 2.777, 6.302], [8.788, 0.252, 3.758], [6.813, 1.908, 2.998], [5.843, 4.511, 10.777], [5.493, 6.362, 7.942], [9.385, 1.146, 1.346], [8.021, 3.491, 0.757], [0.644, 7.829, 5.929], [5.8, 7.73, 3.225], [6.622, 9.707, 0.924], [6.619, 9.286, 9.07], [9.128, 2.878, 4.653], [1.069, 10.21, 8.938], [1.191, 0.499, 1.512], [0.466, 7.795, 8.761], [3.948, 10.743, 8.774], [10.249, 10.1, 5.26], [9.09, 9.828, 9.712], [3.917, 8.82, 0.342], [8.246, 7.099, 9.222], [6.462, 10.329, 3.816], [6.321, 8.463, 5.769]], "Sc": [[6.301, 4.651, 7.024], [8.146, 3.398, 2.968], [4.947, 2.174, 1.898]]}}, "run_times": ["melt and quench on the learned potential PET-MAD-S 1.6 (with VASP's single points, to correct its pressure), 6 runs (100 to 103 atoms): 7,087 to 12,135 s each on 4 vCPUs (AMD EPYC).", "r²SCAN+rVV10 relaxation in VASP, 6 runs (100 to 103 atoms): 313 to 2,900 s each on 16 vCPUs (AMD EPYC, Intel Xeon).", "r²SCAN response to a field in VASP, 4 runs (100 to 103 atoms): 1,520 to 2,708 s each on 16 vCPUs (AMD EPYC).", "r²SCAN+rVV10 force constants in VASP, 4 runs (100 to 103 atoms): 795 to 1,252 s each on 16 vCPUs (AMD EPYC, Intel Xeon).", "r²SCAN+rVV10 elastic constants in VASP, 6 runs (100 to 103 atoms): 1,002 to 2,266 s each on 16 vCPUs (AMD EPYC).", "HSE06 levels in VASP, 4 runs (100 to 103 atoms): 208 to 375 s each on 16 vCPUs (AMD EPYC, Intel Xeon).", "r²SCAN optical spectrum in VASP, 4 runs (100 to 103 atoms): 626 to 718 s each on 16 vCPUs (AMD EPYC, Intel Xeon)."]}